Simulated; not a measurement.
{"formula": "EuRu4B4", "space_group": "I4_1/acd", "property": "Mössbauer parameters", "of": {"nucleus": "99Ru"}, "method": {"name": "r²SCAN", "program": "dft", "known_error": "In our tests its isomer shifts missed 11 measured ones by 0.06 mm/s on average, of a range of 1.9."}, "notes": ["The parameters are for atoms at rest. Velocities are for the γ ray of 89.4 keV. The coupling is eQVzz, for the excited level's tabulated quadrupole moment Q of +231 mb (Stone, IAEA, INDC(NDS)-0833, 2021).", "The hyperfine field rests on the calculated magnetic order, leaves out its orbital and dipolar parts, which can be as large, and isn't given as a value. In our tests on two oxides, with parallel spins, it was 0.9 and 2.9 times the measured one.", "The isomer shift is against Ru metal, from the density at the nucleus by a straight line that is fitted to the measured shifts of 11 sites. Four of those are complex ions, which we calculated in salts of our own choice. We haven't compared this nucleus's calculated couplings with measured ones.", "Spin–orbit coupling is left out, which can move the gradients at and beside Eu. In our tests it moved some heavy elements' by next to nothing, and Bi's in Bi₂Se₃ by over half.", "The gradients are those of the magnetic state, whose order, uneven filling of the orbitals or slight distortion can give a site a gradient or an asymmetry that the structure's symmetry forbids.", "The remaining notes are on the crystal's structure and ground state.", "A real form can lie above another if it is made at high pressure or temperature. DFT can also misrank two forms, as r²SCAN puts rutile above anatase, and hcp Co above bcc.", "r²SCAN puts Eu's filled 4f levels too high, which narrows the gap of a compound of divalent Eu or closes it, and its volume can be 5% too small. It also binds trivalent Eu too weakly, by about 0.6 eV for each Eu atom beyond its usual error, in our test against measurement.", "r²SCAN can choose the wrong magnetic order in a metal."], "caution": "The crystal's structure or ground state is in some doubt; see the notes after the results.", "values": {"sites": {"Ru": {"isomer_shift_mm_per_s": -0.23, "quadrupole_coupling_mm_per_s": -0.46, "Vzz_1e21_V_per_m2": -5.9, "asymmetry": 0.49, "Vzz_axis": "at 72° to its shortest bond (to B)", "contact_hyperfine_field_T": null}}}, "structure": {"origin_choice": 2, "cell": {"a": 7.491, "c": 15.041}, "sites": [["Eu", "8b", 0, 0.25, 0.125], ["Ru", "32g", 0.1148, 0.1033, 0.437], ["B", "32g", 0.1416, 0.0834, 0.2937]], "relaxed_in": "r²SCAN", "starting_structure": "a calculated one from the Materials Project"}, "ground_state": {"method": "r²SCAN", "program": "dft", "energy_above_hull_meV_per_atom": 59, "magnetic_order": "ferromagnetic", "kind_of_order_is_decided_in_this_method": false}, "notes_on_the_results": {"notes": ["At Ru the calculation gives a contact hyperfine field of +4.4 T, counted as positive along the crystal's net spin moment.", "By Löwdin's projections, Ru's d orbitals hold 7.19 electrons, and dxy + dx²−y² − (dxz + dyz)/2 − dz² is +0.10, with z along the axis of Vzz. These counts move charge from anions to cations, so they compare only between sites with like neighbours, and to about 0.03 electron. A positive imbalance makes Vzz more positive, but uneven p orbitals, which aren't counted, often outweigh it.", "The remaining notes are on the crystal's structure and ground state.", "Another structure of this formula, one built by analogy with a form of LaRu₄B₄, in space group P4_2/n, lies 50 meV per atom below the crystal.", "The magnetic order is undecided, since the lowest states are too close to rank with confidence."]}, "run_times": {"this_property": ["r²SCAN single point with electric field gradients, 2 runs (36 atoms, spin-polarised): 73 s (147 k-points) and 88 s (245 k-points) on 16 vCPUs.", "r²SCAN single point (36 atoms, 200 k-points, spin-polarised): 88 s on 16 vCPUs (AMD EPYC).", "Together these used 66 vCPU-minutes."]}}